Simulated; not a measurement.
{"formula": "Rb2Ti4O9", "space_group": "C2/m", "property": "electronic permittivity and Born charges", "method": {"name": "HSE06 perturbation theory, with the ions held, on the structure from r²SCAN", "program": "dft", "known_error": "In our tests of HSE06 on 19 crystals without moments, the electronic permittivity was typically 2% from the measured one, and at worst 35% too low."}, "notes": ["The indices and the reflectance, at normal incidence, hold well below the gap and above the vibrations, and the polarisability is by Clausius and Mossotti's relation. A single permittivity is a mean over directions, and the single index and the reflectance follow from the mean electronic permittivity. The principal indices are listed lowest first, and the birefringence is their spread.", "Tensors have x along a and y in the plane of a and b, and a Born tensor is that of the atom at its site's listed position, with a row for each direction of the field. An element's sites are numbered in the structure's order.", "The structure's stability wasn't tested in HSE06.", "The remaining notes are on the crystal's structure and ground state.", "In a wide-gap oxide of Ti, V, Nb, Ta, Mo or W, the gap in r²SCAN is typically 0 to 15% below the measured edge of absorption, by our tests."], "values": {"electronic_permittivity": 3.82, "refractive_index": 1.95, "principal_refractive_indices": [1.823, 1.98, 2.053], "birefringence": 0.23, "reflectance_below_the_gap": 0.104, "electronic_polarisability_Å3_per_formula_unit": 24.2, "electronic_permittivity_tensor": [[3.46, 0, -0.32], [0, 3.92, 0], [-0.32, 0, 4.08]], "born_charges_e": [{"site": "Rb1", "mean": 1.38, "tensor": [[1.73, 0, 0.53], [0, 1.27, 0], [0.32, 0, 1.14]]}, {"site": "Rb2", "mean": 1.36, "tensor": [[1.51, 0, -0.2], [0, 1.29, 0], [0.15, 0, 1.29]]}, {"site": "Ti1", "mean": 4.79, "tensor": [[3.68, 0, -0.11], [0, 5.39, 0], [-0.71, 0, 5.31]]}, {"site": "Ti2", "mean": 4.71, "tensor": [[3.41, 0, -1.13], [0, 5.27, 0], [-1.64, 0, 5.47]]}, {"site": "Ti3", "mean": 4.62, "tensor": [[3.44, 0, -1.27], [0, 5.05, 0], [-1.43, 0, 5.37]]}, {"site": "Ti4", "mean": 4.79, "tensor": [[3.91, 0, -0.79], [0, 5.02, 0], [0.19, 0, 5.44]]}, {"site": "O1", "mean": -2.51, "tensor": [[-2.0, 0, 0.3], [0, -4.19, 0], [0.41, 0, -1.34]]}, {"site": "O2", "mean": -2.49, "tensor": [[-1.49, 0, 0.17], [0, -4.21, 0], [0.4, 0, -1.77]]}, {"site": "O3", "mean": -2.54, "tensor": [[-1.4, 0, 0.18], [0, -4.38, 0], [0.32, 0, -1.85]]}, {"site": "O4", "mean": -2.6, "tensor": [[-1.33, 0, 0.15], [0, -4.42, 0], [0.1, 0, -2.04]]}, {"site": "O5", "mean": -2.42, "tensor": [[-1.18, 0, -0.6], [0, -1.18, 0], [-1.35, 0, -4.9]]}, {"site": "O6", "mean": -2.35, "tensor": [[-1.83, 0, 0.65], [0, -1.24, 0], [0.79, 0, -3.97]]}, {"site": "O7", "mean": -2.44, "tensor": [[-2.33, 0, 0.78], [0, -1.21, 0], [1.18, 0, -3.78]]}, {"site": "O8", "mean": -2.26, "tensor": [[-2.71, 0, 0.96], [0, -1.22, 0], [1.25, 0, -2.86]]}, {"site": "O9", "mean": -2.04, "tensor": [[-3.42, 0, 0.38], [0, -1.22, 0], [0.01, 0, -1.49]]}]}, "structure": {"cell": {"a": 19.095, "b": 3.794, "c": 12.07, "beta": 106.6}, "sites": [["Rb", "4i", 0.0205, 0, 0.331], ["Rb", "4i", 0.0839, 0, 0.0825], ["Ti", "4i", 0.2537, 0, 0.8342], ["Ti", "4i", 0.2952, 0, 0.6035], ["Ti", "4i", 0.3347, 0, 0.3756], ["Ti", "4i", 0.373, 0, 0.1394], ["O", "4i", 0.1544, 0, 0.8565], ["O", "4i", 0.1942, 0, 0.6414], ["O", "4i", 0.2305, 0, 0.4217], ["O", "4i", 0.2668, 0, 0.2001], ["O", "4i", 0.3145, 0, 0.9735], ["O", "4i", 0.3348, 0, 0.7565], ["O", "4i", 0.3727, 0, 0.5374], ["O", "4i", 0.4094, 0, 0.3172], ["O", "4i", 0.459, 0, 0.1215]], "relaxed_in": "r²SCAN", "starting_structure": "a calculated one from the Materials Cloud three-dimensional crystals database, as copied in the data set Massive Atomic Diversity"}, "ground_state": {"method": "r²SCAN", "program": "dft", "energy_above_hull_meV_per_atom": 0, "magnetic_order": "none"}, "run_times": {"this_property": ["HSE06 single point (30 atoms, 10 k-points): 26 s on 16 vCPUs (Intel Xeon).", "HSE06 DFPT permittivity and Born charges with their ground state (30 atoms, 10 k-points, further k-points of its own for the field's response): 2.0 min on 16 vCPUs (AMD EPYC).", "Together these used 39 vCPU-minutes."]}}